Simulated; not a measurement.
{"formula": "Ni5PtAl6", "space_group": "Cmmm", "property": "orbital make-up of the electronic states", "method": {"name": "r²SCAN, with Löwdin's projections of the states", "program": "our DFT code", "known_error": "In our tests on 61 crystals, our DFT code and VASP agreed within 0.05 eV on a centre and 1 point on a share nine times in ten, but another choice of orbitals often changes a share by 10 to 60% of itself, and typically moves a centre by 0.1 eV, or by 0.3 for an early metal's d and 0.7 for a metal's p."}, "notes": ["Our DFT code projects the states on free atoms' orbitals, made orthogonal by Löwdin's method, and our own script averages over energy, so counts and shares are approximate.", "A shell's centre is the mean energy of the middle 80% of its filled states, over all its element's atoms, and its marks are the means around their 10% and 90% points. Its count includes its share of the bonds, so a formally empty shell has one too.", "Energies are from the Fermi level, and states are counted down to −12 eV, or −17 for Al 3p. A shell may have gaps between its marks, so its centre is a mean and needn't be a level. Weight in a distant band can pull a mark far out, and the centre too.", "Densities of states are of both spins, and are converged to about 5%, except beside narrow peaks and in dips. Those at the Fermi level are averaged over about 0.1 eV, so beside a steep edge they take in its tail.", "The rest of the states lies in shells that aren't named, such as most elements' outer s, or in no orbital, as between the atoms. Most metals' empty p shells aren't projected on, so their neighbours' counts and shares take in part of that weight.", "These states are calculated without spin–orbit coupling, which would split Pt 5d."], "structure": {"cell": {"a": 4.098, "b": 12.3, "c": 5.819}, "sites": [["Ni", "2a", 0, 0, 0], ["Ni", "4i", 0, 0.3354, 0], ["Ni", "4j", 0, 0.3342, 0.5], ["Pt", "2d", 0, 0, 0.5], ["Al", "4l", 0, 0.5, 0.2382], ["Al", "8n", 0, 0.1714, 0.2448]], "relaxed_in": "r²SCAN", "starting_structure": "a calculated one from the Alexandria database"}, "values": {"filled_shells": {"Ni 3d": {"electrons_per_atom": 9.0, "centre_eV": -2.33, "lower_mark_eV": -4.0, "upper_mark_eV": -1.0}, "Pt 5d": {"electrons_per_atom": 9.1, "centre_eV": -4.88, "lower_mark_eV": -6.8, "upper_mark_eV": -2.2}, "Al 3p": {"electrons_per_atom": 2.4, "centre_eV": -4.7, "lower_mark_eV": -8.7, "upper_mark_eV": -1.3}}, "states_at_the_fermi_level_per_eV_per_atom": 0.38, "mean_states_per_eV_per_atom_in_ranges_from_the_fermi_level": {"−1.5 to 0 eV": 0.48, "−0.3 to 0 eV": 0.46, "0 to 0.3 eV": 0.34, "0 to 1.5 eV": 0.24}, "shares_at_the_fermi_level_percent": {"Ni 3d": 51, "Al 3p": 30, "Pt 5d": 5, "the rest": 14}, "states_at_the_fermi_level_per_eV_per_atom_of_its_element": {"Ni 3d": 0.46, "Pt 5d": 0.24, "Al 3p": 0.23}}, "ground_state": {"method": "r²SCAN", "program": "our DFT code", "energy_above_hull_meV_per_atom": 20, "magnetic_order": "none"}, "notes_on_the_results": {"notes": ["Within 1.5 eV of the Fermi level the density of states, per eV and atom and averaged over about 0.1 eV, is highest (0.87) at −0.60 eV. It stays above half of that from −0.83 to −0.12 eV. Within 1.5 eV of the Fermi level it is lowest (0.16) at +1.45 eV."]}, "run_times": {"this_property": ["Our DFT code, r²SCAN single point with density of states (12 atoms, 486 k-points, 3,179-point k-mesh for the density of states): 39 s on 16 vCPUs (AMD EPYC)."]}}